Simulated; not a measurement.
{"formula": "Mg2Ti3O8", "space_group": "P6_3mc", "property": "point defect", "of": {"defect": "N on O's site", "site": ["O", "2b", "1/3", "2/3", 0.7856]}, "method": {"name": "HSE06 supercell at one k-point, with the atoms held where r²SCAN left them after a search in PBEsol, and corrected for its size", "program": "VASP 6.6.1, with our DFT code for the band gap and the permittivities, and pydefect 0.10.1 for the correction"}, "notes": ["VASP then ran HSE06 on six of the defect's structures and on the perfect cell, with the atoms held. Those are the states that were stable in r²SCAN or might become so, and the hybrid hasn't tested any other charge. The valence-band top is the perfect cell's highest level, moved by r²SCAN's step from its k-point to the true top, and the gap of 4.4 eV is HSE06's by our DFT code.", "In such a compound of Ti, HSE06's gap may be too wide as well as too narrow, and the levels' depths err with it.", "The remaining notes are on the crystal's structure and ground state.", "In a wide-gap oxide of Ti, V, Nb, Ta, Mo or W, the gap in r²SCAN is typically 0 to 15% below the measured edge of absorption, by our tests."], "caution": "Some of these results are doubtful; see the notes after them.", "values": {"host_band_gap_eV": 4.39, "stable_charges": [3, -1], "further_charges_may_be_stable": true, "transition_levels": [{"charges": "+3/-1", "above_valence_band_eV": 1.79, "below_conduction_band_eV": 2.6}]}, "structure": {"cell": {"a": 5.915, "c": 9.341}, "sites": [["Mg", "2b", "1/3", "2/3", 0], ["Mg", "2b", "1/3", "2/3", 0.3931], ["Ti", "6c", 0.1628, 0.8372, 0.6726], ["O", "2a", 0, 0, 0.0649], ["O", "2b", "1/3", "2/3", 0.7856], ["O", "6c", 0.1634, 0.8366, 0.2713], ["O", "6c", 0.4811, 0.5189, 0.5503]], "relaxed_in": "r²SCAN", "starting_structure": "a calculated one from the Materials Project"}, "ground_state": {"method": "r²SCAN", "program": "our DFT code", "energy_above_hull_meV_per_atom": 48, "magnetic_order": "none"}, "notes_on_the_results": {"notes": ["Charges from +3 to −1 were calculated, in a supercell of 78 atoms whose images lie 10.2 Å apart. There, at one mean-value k-point, away from Γ, VASP relaxed 23 defect structures with PBEsol, and then, with r²SCAN, the best at each charge that the defect held. A relaxation stops, often at its first step in the second functional, once it is predicted to gain under 4 meV more in the first or 8 meV in the second, and that gain is counted. One that runs out of steps may have up to 50 meV left. The size correction (after Kumagai and Oba) uses a static permittivity of 8 to 83 by axis. Of three sites it is on the one that is lowest at a charge of −1, by 0.60 and 0.75 eV in PBEsol. Its other charges were started only there, and on another site its levels may differ. Of the four sites that O has, only three were calculated.", "As the Fermi level rises through the gap, the defect's charge goes from +3 to −1. (+3/−1) lies 1.79 eV above the valence-band top and 2.60 eV below the conduction-band bottom. It takes more than one electron at once (negative U), and there the charge +2 lies 1.31 eV higher, +1 lies 1.65 eV higher and 0 lies 0.84 eV higher.", "Counting from the valence-band top, the study from r²SCAN's energies, in the same gap, has (+3/−1) at 1.60 eV.", "At a charge of −1, it has 3 Ti at 1.96 Å and 1 Mg at 2.04 Å, where O had 1 Mg at 2.00 Å and 3 Ti at 2.04 Å. At a charge of +3, it has 2 O at 1.37 to 1.49 Å and 2 Ti at 1.90 to 2.03 Å, where O had 1 Mg at 2.00 Å and 3 Ti at 2.04 Å (of which 1 Mg is now 3.95 Å away and 1 Ti is now 3.21 Å away), and lies 1.5 Å off the site, and one Mg atom has moved 1.0 Å away from the defect's site.", "No charge more positive than +3 was calculated, though it may reach one, so a level may be missing. Only the nearest neighbours are listed, so longer bonds may be left out.", "The remaining notes are on the crystal's structure and ground state.", "Learned potentials relaxed some other structures of this formula and put them higher, and DFT didn't calculate them, so one may still be lower."], "on_the_method": {"known_error": "Only two deep acceptors' levels were checked, which were 0.06 and 0.13 eV deeper than measured."}}, "run_times": {"this_property": ["Our DFT code, r²SCAN single point (26 atoms, 48 k-points): 7 s on 4 vCPUs (Intel Xeon 6975P-C).", "Our DFT code, HSE06 single point with band energies (26 atoms, 32 k-points, bands at 1 k-point): 62 s on 16 vCPUs (AMD EPYC).", "Our DFT code, r²SCAN single point with band energies (26 atoms, 75 k-points, bands at 4 k-points): 15 s on 4 vCPUs (Intel Xeon 6975P-C).", "Our DFT code, r²SCAN DFPT Γ-point phonons, permittivity and Born charges with their ground state (26 atoms, 48 k-points, further k-points of its own for the field's response): 72 s on 16 vCPUs (AMD EPYC).", "pydefect, finite-size charge corrections, 37 runs: 2 to 4 s each on 4 vCPUs, summing to 77 s.", "Its runs, timed or not, include those on the perfect crystal, and the semilocal search for the defect's structures."]}}